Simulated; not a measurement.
{"formula": "IrTe8I5", "space_group": "P-1", "property": "relaxed structure and formation energy", "method": {"name": "r²SCAN+rVV10", "program": "our DFT code", "known_error": "On crystals of molecules or chains in our tests, it missed measured formation enthalpies by 0.07 eV per atom and volumes by 3% on average. Its competing phases and elements may have used any of our builds. Put on one zero, their energies agreed within 0.13 meV per atom in nine of ten, but about one magnetic run in fifty ended in another state."}, "notes": ["The values with spin–orbit coupling rest on a further run, with no atom moved. All the others leave it out. In our tests on six compounds, our DFT code and VASP differed by 0.01 eV per atom on average in the coupling's effect on the formation energy.", "The hull is built from a list of measured and predicted phases of these elements, in the same method. Most of those were relaxed by a learned potential and then loosely by DFT, which in a few left the potential's cell as it was.", "In our tests the cohesive energies of 22 transition metals missed by 0.4 eV per atom on average, and a compound carries its elements' errors in proportion.", "A label such as Te1 counts that element's sites, in the structure's order.", "The formation energy is relative to fcc Ir, trigonal Te and solid I₂.", "Our list of phases has no other structure of this formula, so none was compared.", "With spin–orbit coupling a gap in r²SCAN+rVV10 is usually too narrow, so it needn't be nearer the real one than the gap without."], "caution": "Some of these results are doubtful; see the notes after them.", "values": {"formation_energy_eV_per_atom": -0.17, "energy_above_hull_meV_per_atom": 5, "cohesive_energy_eV_per_atom": 2.66, "band_gap_eV": 1.04, "gap_is_direct": false, "least_direct_gap_eV": 1.06, "density_g_per_cm3": 6.11, "volume_Å3_per_atom": 35.88, "magnetic_order": "none", "formation_energy_with_spin_orbit_eV_per_atom": -0.156, "band_gap_with_spin_orbit_eV": 0.87, "least_direct_gap_with_spin_orbit_eV": 0.91, "dimensions_of_bonding": 1, "is_polar": false, "nearest_neighbours_Å": {"Ir–Te": 2.67, "Te–Te": 2.81, "Te–I": 2.88}, "neighbours": {"Ir": "6 Te (2 at 2.67, 2 at 2.69 and 2 at 2.70 Å) [IrTe₆ octahedron, angles 82 to 94°]", "Te1 and Te4": "3 Te at 2.81 to 3.03 Å and 1 I at 3.22 to 3.44 Å", "Te2": "2 Ir at 2.69 and 2.70 Å (98° apart) and 2 Te at 2.99 and 3.03 Å", "Te3 and Te8": "1 Ir at 2.67 to 2.70 Å, 2 Te at 2.82 to 2.91 Å and 1 I at 3.12 to 3.34 Å", "Te5": "1 Ir at 2.67 Å and 4 I at 2.88 to 3.16 Å", "Te6": "1 Ir at 2.69 Å and 3 Te (1 at 2.81, 1 at 2.87 and 1 at 3.23 Å)", "Te7": "3 Te (1 at 2.82, 1 at 2.86 and 1 at 3.23 Å, the nearest two 91° apart) and 1 I at 3.37 Å", "I1": "2 Te at 2.95 and 3.44 Å (102° apart)", "I2 and I4": "2 Te at 3.08 to 3.37 Å (103 to 106° apart)", "I3": "2 Te at 3.12 and 3.34 Å (72° apart)", "I5": "1 Te at 2.88 Å"}, "lowest_mixture_of_other_formulas": [{"formula": "IrTe6I3", "space_group": "R-3c", "share_of_atoms": 0.714, "formation_energy_eV_per_atom": -0.209, "structure_is_from": "the Materials Project"}, {"formula": "TeI", "space_group": "C2/m", "share_of_atoms": 0.286, "formation_energy_eV_per_atom": -0.09, "structure_is_from": "the Materials Project"}], "energy_above_that_mixture_meV_per_atom": 5}, "structure": {"cell": {"a": 9.714, "b": 10.201, "c": 11.39, "alpha": 102.44, "beta": 113.06, "gamma": 92.18}, "sites": [["Ir", "2i", 0.1955, 0.1294, 0.1093], ["Te", "2i", 0.0494, 0.8532, 0.2745], ["Te", "2i", 0.069, 0.9373, 0.879], ["Te", "2i", 0.0772, 0.3186, 0.9839], ["Te", "2i", 0.2167, 0.7228, 0.007], ["Te", "2i", 0.303, 0.3136, 0.3405], ["Te", "2i", 0.31, 0.9375, 0.2351], ["Te", "2i", 0.3903, 0.0259, 0.8199], ["Te", "2i", 0.454, 0.1813, 0.0807], ["I", "2i", 0.0289, 0.4442, 0.3082], ["I", "2i", 0.2102, 0.1312, 0.4966], ["I", "2i", 0.3091, 0.3687, 0.8653], ["I", "2i", 0.379, 0.7721, 0.5699], ["I", "2i", 0.4231, 0.5285, 0.2655]], "relaxed_in": "r²SCAN+rVV10", "before_relaxation": {"source": "a calculated one from the Materials Project", "space_group": "P-1", "cell": {"a": 10.032, "b": 10.602, "c": 11.776, "alpha": 102.52, "beta": 112.32, "gamma": 92.55}, "sites": [["Ir", "2i", 0.1913, 0.1244, 0.1055], ["Te", "2i", 0.0457, 0.8597, 0.2663], ["Te", "2i", 0.0685, 0.9381, 0.8825], ["Te", "2i", 0.0796, 0.3082, 0.9846], ["Te", "2i", 0.2068, 0.7296, 0.0052], ["Te", "2i", 0.2964, 0.3039, 0.3299], ["Te", "2i", 0.2992, 0.9396, 0.2266], ["Te", "2i", 0.4026, 0.0314, 0.8301], ["Te", "2i", 0.4474, 0.1736, 0.0819], ["I", "2i", 0.0304, 0.4324, 0.2951], ["I", "2i", 0.207, 0.1263, 0.4821], ["I", "2i", 0.3033, 0.3498, 0.8655], ["I", "2i", 0.4033, 0.7829, 0.5843], ["I", "2i", 0.4172, 0.5136, 0.2608]]}}, "notes_on_the_results": {"notes": ["DFT reaches this structure both by itself and after a learned potential has taken the relaxation's first steps. No distortion of lower symmetry was looked for, except any that an order of spins or orbitals brings, so the crystal may be unstable against one.", "Through their 1 I, Te1, Te3, Te4, Te7 and Te8 each share a corner with 1 Te (Te–I–Te 72 to 106°). Through its 4 I, Te5 shares corners with 3 Te (Te–I–Te 102 to 106°). That count leaves out Ir.", "The strongest bonds, judged by their lengths, form chains, and the shortest contact between those is I–I at 3.69 Å.", "No moments survive from a start with parallel spins.", "The band gap is indirect, from a point near k = (−0.14, 0.17, 0.37) to the zone-boundary point k = (0.5, 0, −0.5). At their nearest, the two edges' k-points lie 0.26 Å⁻¹ apart. The least direct gap lies at the zone-boundary point k = (0.5, 0, −0.5). Here k is in the reciprocal axes of the conventional cell.", "Its band edges weren't searched for again with spin–orbit coupling, so its gap with that may be too wide.", "In our tests on compounds of Rh, Ir, Pd, Pt or Au with oxygen or a halogen, so narrow a gap in r²SCAN+rVV10 was typically 45 to 65% narrower than HSE06's, which may itself be too wide."]}, "run_times": {"relaxation_and_ground_state": ["The learned potential PET-MAD, first guess at the structure, which DFT may not use (28 atoms): 17 s on 4 vCPUs (AMD EPYC).", "Our DFT code, r²SCAN+rVV10 single point, 3 runs (28 atoms): from 11 s (8 k-points) to 32 s (12 k-points, spin-polarised) on 16 vCPUs (AMD EPYC), summing to 65 s.", "Our DFT code, r²SCAN+rVV10 relaxation, 3 runs (28 atoms): from 28 s (8 k-points, 8 steps) to 65 s (48 k-points, 6 steps) on 16 vCPUs (AMD EPYC), summing to 2.3 min.", "Our DFT code, r²SCAN+rVV10 single point with band energies, 3 runs (28 atoms, 12 k-points): from 24 s (bands at 15 k-points) to 44 s (bands at 44 k-points) on 16 vCPUs (AMD EPYC), summing to 1.8 min.", "Our DFT code, r²SCAN+rVV10+SOC single point with band energies (28 atoms, 8 k-points, bands at 11 k-points): 60 s on 16 vCPUs (AMD EPYC).", "Together these used 99 vCPU-minutes."]}}